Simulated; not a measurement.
{"formula": "NiAu2Sb6", "space_group": "P-31m", "property": "Mössbauer parameters", "of": {"nucleus": "197Au"}, "method": {"name": "r²SCAN+rVV10", "program": "dft", "known_error": "Those of linear gold(I) were 11 to 38% too small, and those of square-planar gold(III) up to 1.9 mm/s off, most of all where the measured one is near zero."}, "notes": ["Spin–orbit coupling is left out, which can move the gradients at and beside Au and Sb. In our tests it moved some heavy elements' by next to nothing, and Bi's in Bi₂Se₃ by over half.", "The line was fitted to shifts from −1.47 to +2.45 mm/s, so one outside that range may be further off."], "structure": {"cell": {"a": 6.828, "c": 5.441}, "sites": [["Ni", "1a", 0, 0, 0], ["Au", "2d", "1/3", "2/3", 0.5], ["Sb", "6k", 0.3468, 0, 0.1983]], "relaxed_in": "r²SCAN+rVV10", "starting_structure": "a calculated one from the Alexandria database"}, "values": {"sites": {"Au": {"isomer_shift_mm_per_s": null, "quadrupole_splitting_mm_per_s": -0.41, "Vzz_1e21_V_per_m2": -3.9, "asymmetry": 0, "Vzz_axis": "along c"}}}, "ground_state": {"method": "r²SCAN+rVV10", "program": "dft", "energy_above_hull_meV_per_atom": 80, "magnetic_order": "none"}, "notes_on_the_results": {"notes": ["The parameters are for atoms at rest. Velocities are for the γ ray of 77.3 keV. The splitting has the sign of eQVzz, for the ground level's tabulated quadrupole moment Q of +547 mb (Stone, IAEA, INDC(NDS)-0833, 2021).", "At Au the isomer shift comes out as +2.97 mm/s.", "By Löwdin's projections in the DFT code, Au's d orbitals hold 9.56 electrons, and dxy + dx²−y² − (dxz + dyz)/2 − dz² is +0.02, with z along the axis of Vzz. These counts move charge from anions to cations, so they compare only between sites with like neighbours, and to about 0.03 electron. A positive imbalance makes Vzz more positive, but uneven p orbitals, which aren't counted, often outweigh it.", "The isomer shift is against a source in Pt, from the density at the nucleus by a straight line that is fitted to the measured shifts of 12 sites. It misses those by nearly a fifth of their range, so the shift isn't given as a value."]}, "run_times": {"this_property": ["r²SCAN+rVV10 single point with electric field gradients (9 atoms, 2,160 k-points): 91 s on 4 vCPUs (Intel Xeon).", "r²SCAN+rVV10 single point with electric field gradients on a coarser k-mesh as a check (9 atoms, 1,200 k-points): 2.1 min on 4 vCPUs (Intel Xeon).", "r²SCAN+rVV10 single point (9 atoms, 576 k-points): 11 s on 16 vCPUs (AMD EPYC).", "Together these used 17 vCPU-minutes."]}}